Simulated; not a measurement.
{"formula": "Na2CaEuF8", "space_group": "I-4m2", "property": "electric field gradients and quadrupole couplings", "method": {"name": "r²SCAN", "program": "dft", "known_error": "In our tests on 74 crystals, none a known magnet or with a U, 83 quadrupole couplings lay typically 10% from the measured ones, but small ones can be far off, and in four salts with nearly degenerate d orbitals Fe's Mössbauer splittings were mostly 1.6 to 3 times too large."}, "notes": ["The gradients are for atoms at rest. Vzz is the tensor's principal value of largest size. A coupling is the size of eQVzz/h, for the isotope's tabulated quadrupole moment Q (Stone, IAEA, INDC(NDS)-0833, 2021). A site's number counts its element's sites in the structure's order.", "Spin–orbit coupling is left out, which can move the gradients at and beside Eu. In our tests it moved some heavy elements' by next to nothing, and Bi's in Bi₂Se₃ by over half.", "The remaining notes are on the crystal's structure and ground state.", "r²SCAN puts Eu's filled 4f levels too high, which narrows the gap of a compound of divalent Eu or closes it, and its volume can be 5% too small. It also binds trivalent Eu too weakly, by about 0.6 eV for each Eu atom beyond its usual error, in our test against measurement.", "Beside the open 4f shell of trivalent Ce, Eu or Yb, the gap in r²SCAN usually opens at the 4f levels, and was 4 to 8 times too narrow in our tests on five oxides.", "r²SCAN can choose the wrong magnetic order, or give one to a crystal that really has none."], "caution": "The crystal's structure or ground state is in some doubt; see the notes after the results.", "structure": {"cell": {"a": 5.408, "c": 10.847}, "sites": [["Na", "2a", 0, 0, 0], ["Na", "2c", 0, 0.5, 0.25], ["Ca", "2b", 0, 0, 0.5], ["Eu", "2d", 0, 0.5, 0.75], ["F", "16j", 0.2355, 0.2576, 0.628]], "relaxed_in": "r²SCAN", "starting_structure": "a calculated one from the Alexandria database"}, "values": {"sites": {"Na1": {"Vzz_1e21_V_per_m2": -0.076, "asymmetry": 0.65, "Vzz_axis": "along c", "isotope": "23Na", "quadrupole_coupling_size_MHz": 0.19, "highest_NQR_line_MHz": 0.101}, "Na2": {"Vzz_1e21_V_per_m2": -0.44, "asymmetry": 0.11, "Vzz_axis": "at right angles to c", "isotope": "23Na", "quadrupole_coupling_size_MHz": 1.11, "highest_NQR_line_MHz": 0.555}, "Ca": {"Vzz_1e21_V_per_m2": 0.95, "asymmetry": 0.12, "isotope": "43Ca", "quadrupole_coupling_size_MHz": 0.94, "highest_NQR_line_MHz": 0.201}, "Eu": {"Vzz_1e21_V_per_m2": null}, "F": {"Vzz_1e21_V_per_m2": 7.73, "asymmetry": 0.14}}}, "ground_state": {"method": "r²SCAN", "program": "dft", "energy_above_hull_meV_per_atom": 6, "magnetic_order": "ferromagnetic", "kind_of_order_is_decided_in_this_method": false}, "notes_on_the_results": {"notes": ["In 10²¹ V/m², Vzz comes out as −9.68 (asymmetry 0.15) at Eu. That isn't given as a value, since the f shell isn't half full, and this calculation can't be relied on for which of its orbitals are filled.", "The gradients are those of the magnetic state, whose order, uneven filling of the orbitals or slight distortion can give a site a gradient or an asymmetry that the structure's symmetry forbids. Where it makes a site's atoms differ, the largest is given. Vzz runs from +4.49 to +7.73 at F. An NQR line leaves out the hyperfine field of that order, which would split it.", "The remaining notes are on the crystal's structure and ground state.", "Its Eu has a moment of about 6 μB, which marks it as trivalent, or nearly so. The real trivalent ion has no moment in its ground state, since its orbital moment, which is left out here, cancels its spin. r²SCAN also puts its one empty majority-spin 4f level at or just above the Fermi level, which closes any real gap or makes it far too narrow.", "The magnetic order is undecided, since the lowest states are too close to rank with confidence.", "A distortion to a lower symmetry strains the crystal by up to 0.3% and shifts atoms by up to 0.04 Å, which is averaged out in the structure that is given."]}, "run_times": {"this_property": ["r²SCAN single point with electric field gradients, 2 runs (12 atoms, spin-polarised): 21 s (600 k-points) and 1.7 min (1,152 k-points) on 16 vCPUs."]}}